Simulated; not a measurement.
{"formula": "CsSnSb", "space_group": "P6_3mc", "property": "band gap under pressure", "method": {"name": "r²SCAN+rVV10, from cells of slightly less and more volume with the shape and atoms relaxed, at 0 K", "program": "dft", "known_error": "In our tests of r²SCAN on nine mostly stiff crystals without moments, the gap's dE/d ln V was on average 1.0 eV from the measured one and its dE/dP 7 meV per GPa, though a soft crystal's error per GPa can be many times that."}, "notes": ["The slopes leave out spin–orbit coupling, which can change them.", "The remaining notes are on the crystal's structure and ground state.", "With spin–orbit coupling a gap in r²SCAN+rVV10 is usually too narrow, so it needn't be nearer the real one than the gap without."], "caution": "Some of these results are doubtful; see the notes after them.", "structure": {"cell": {"a": 4.464, "c": 14.157}, "sites": [["Cs", "2b", "1/3", "2/3", 0], ["Sn", "2a", 0, 0, 0.2075], ["Sb", "2b", "1/3", "2/3", 0.3052]], "relaxed_in": "r²SCAN+rVV10", "starting_structure": "a calculated one, made by putting other elements into a structure from the Materials Project or the Crystallography Open Database and relaxing it with the learned potential PET-OMat"}, "values": {"gap_slope_with_pressure_meV_per_GPa": null, "gap_slope_with_log_volume_eV": null, "least_direct_gap_slope_with_log_volume_eV": null, "hydrostatic_bulk_modulus_GPa": 24.6}, "ground_state": {"method": "r²SCAN+rVV10", "program": "dft", "energy_above_hull_meV_per_atom": 0, "band_gap_eV": 0.46, "band_gap_with_spin_orbit_eV": 0.34, "magnetic_order": "none"}, "notes_on_the_results": {"notes": ["With 2% less and more volume (steps of 0.02 in ln V), and the shape and atoms relaxed, the pressure changes by +0.52 and −0.47 GPa, which is a bulk modulus of 24.6 GPa. Each 1% of volume changes a by 0.32% and c by 0.36%.", "The r²SCAN+rVV10 gap changes by +44 meV when squeezed and by −33 meV when stretched. Those make no single slope. The squeezed side alone gives a dE/d ln V of −2.18 eV and the stretched side −1.64, and neither counts as a result.", "The least direct gap changes by +23 meV when squeezed and by −9 meV when stretched. Those make no single slope. The squeezed side alone gives a dE/d ln V of −1.16 eV and the stretched side −0.45, and neither counts as a result.", "The remaining notes are on the crystal's structure and ground state.", "In r²SCAN+rVV10, a gap as narrow as this crystal's is often half the real one, or less."]}, "run_times": {"this_property": ["r²SCAN+rVV10 relaxation in a fixed cell, 5 runs (6 atoms, 243 k-points): from 5 s (1 step) to 17 s (4 steps) on 16 vCPUs (Intel Xeon), summing to 50 s.", "r²SCAN+rVV10 single point with band energies, 3 runs (6 atoms, 147 k-points, bands at 27 k-points): 10 to 12 s each on 4 vCPUs (Intel Xeon), summing to 33 s.", "Together these used 16 vCPU-minutes."]}}